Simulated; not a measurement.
{"formula": "Pd2TaGa", "space_group": "P4/mmm", "property": "orbital make-up of the electronic states", "method": {"name": "r²SCAN, with Löwdin's projections of the states", "program": "our DFT code", "known_error": "In our tests on 61 crystals, our DFT code and VASP agreed within 0.05 eV on a centre and 1 point on a share nine times in ten, but another choice of orbitals often changes a share by 10 to 60% of itself, and typically moves a centre by 0.1 eV, or by 0.3 for an early metal's d and 0.7 for a metal's p."}, "notes": ["Our DFT code projects the states on free atoms' orbitals, made orthogonal by Löwdin's method, and our own script averages over energy, so counts and shares are approximate.", "A shell's centre is the mean energy of the middle 80% of its filled states, over all its element's atoms, and its marks are the means around their 10% and 90% points. Its count includes its share of the bonds, so a formally empty shell has one too.", "Energies are from the Fermi level, and states are counted down to −12 eV, or −17 for Ta 5d, Ga 4s and Ga 4p. A shell may have gaps between its marks, so its centre is a mean and needn't be a level. Weight in a distant band can pull a mark far out, and the centre too.", "Densities of states are of both spins, and are converged to about 5%, except beside narrow peaks and in dips. Those at the Fermi level are averaged over about 0.1 eV, so beside a steep edge they take in its tail.", "The rest of the states lies in shells that aren't named, such as most elements' outer s, or in no orbital, as between the atoms. Most metals' empty p shells aren't projected on, so their neighbours' counts and shares take in part of that weight.", "These states are calculated without spin–orbit coupling, which would split Ta 5d."], "structure": {"cell": {"a": 2.883, "c": 7.318}, "sites": [["Pd", "2g", 0, 0, 0.2719], ["Ta", "1c", 0.5, 0.5, 0], ["Ga", "1d", 0.5, 0.5, 0.5]], "relaxed_in": "r²SCAN", "starting_structure": "a calculated one from the Alexandria database"}, "values": {"filled_shells": {"Pd 4d": {"electrons_per_atom": 9.2, "centre_eV": -4.05, "lower_mark_eV": -5.7, "upper_mark_eV": -2.3}, "Ta 5d": {"electrons_per_atom": 3.9, "centre_eV": -2.44, "lower_mark_eV": -5.3, "upper_mark_eV": -0.4}, "Ga 4s": {"electrons_per_atom": 1.0, "centre_eV": -7.74, "lower_mark_eV": -10.5, "upper_mark_eV": -2.3}, "Ga 4p": {"electrons_per_atom": 2.2, "centre_eV": -4.54, "lower_mark_eV": -8.7, "upper_mark_eV": -1.0}}, "states_at_the_fermi_level_per_eV_per_atom": 0.56, "mean_states_per_eV_per_atom_in_ranges_from_the_fermi_level": {"−1.5 to 0 eV": 0.53, "−0.3 to 0 eV": 0.52, "0 to 0.3 eV": 0.63, "0 to 1.5 eV": 0.53}, "shares_at_the_fermi_level_percent": {"Ta 5d": 45, "Pd 4d": 28, "Ga 4p": 15, "Ga 4s": 3, "the rest": 9}, "states_at_the_fermi_level_per_eV_per_atom_of_its_element": {"Pd 4d": 0.31, "Ta 5d": 1.0, "Ga 4s": 0.073, "Ga 4p": 0.33}}, "ground_state": {"method": "r²SCAN", "program": "our DFT code", "energy_above_hull_meV_per_atom": 92, "magnetic_order": "none"}, "notes_on_the_results": {"notes": ["Within 1.5 eV of the Fermi level the density of states, per eV and atom and averaged over about 0.1 eV, is highest (0.73) at +0.40 eV. Within 1.5 eV of the Fermi level it is lowest (0.38) at +0.90 eV."]}, "run_times": {"this_property": ["Our DFT code, r²SCAN single point with density of states (4 atoms, 720 k-points, 4,761-point k-mesh for the density of states): 24 s on 4 vCPUs (AMD EPYC)."]}}